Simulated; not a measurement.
{"formula": "MgSbO2Cl", "space_group": "P2_1/m", "property": "relaxed structure and formation energy", "method": {"name": "r²SCAN+rVV10", "program": "dft", "known_error": "On layered crystals in our tests, it missed measured formation enthalpies by 0.08 eV per atom and volumes by 1.9% on average. Its competing phases and elements may have used any of our builds. Put on one zero, their energies agreed within 0.13 meV per atom in nine of ten, but about one magnetic run in fifty ended in another state."}, "notes": ["A learned potential took the relaxation's first steps, and DFT finished it. No distortion of lower symmetry was looked for, except any that an order of spins or orbitals brings, so the crystal may be unstable against one.", "The values with spin–orbit coupling rest on a further run, with no atom moved. All the others leave it out.", "The hull is built from a list of measured and predicted phases of these elements, in the same method. Most of those were relaxed by a learned potential and then loosely by DFT, which in a few left the potential's cell as it was.", "A label such as O1 counts that element's sites, in the structure's order.", "The formation energy is relative to hcp Mg, rhombohedral Sb, O₂ molecules and Cl₂ molecules.", "Our list of phases has no other structure of this formula, so none was compared.", "The gap in r²SCAN+rVV10 is typically 20 to 30% too narrow, by our tests."], "values": {"formation_energy_eV_per_atom": -2.031, "energy_above_hull_meV_per_atom": 12, "cohesive_energy_eV_per_atom": 4.36, "band_gap_eV": 3.64, "gap_is_direct": false, "least_direct_gap_eV": 4.07, "density_g_per_cm3": 4.43, "volume_Å3_per_atom": 16.01, "magnetic_order": "none", "formation_energy_with_spin_orbit_eV_per_atom": -2.024, "band_gap_with_spin_orbit_eV": 3.61, "least_direct_gap_with_spin_orbit_eV": 4.04, "dimensions_of_bonding": 3, "is_polar": false, "nearest_neighbours_Å": {"Sb–O": 2.0, "Mg–O": 2.07, "Mg–Cl": 2.42}, "neighbours": {"Mg": "4 O (1 at 2.07, 2 at 2.09 and 1 at 2.19 Å), 3 Cl (1 at 2.42 and 2 at 3.22 Å) and 2 Mg at 3.02 Å [1 more Cl at 3.40 Å]", "Sb": "4 O (1 at 2.00, 1 at 2.14 and 2 at 2.16 Å) and 2 Cl at 3.13 Å [1 more Cl at 3.33 Å]", "O1": "1 Sb at 2.00 Å and 3 Mg (1 at 2.07 and 2 at 2.09 Å)", "O2": "3 Sb (1 at 2.14 and 2 at 2.16 Å) and 1 Mg at 2.19 Å", "Cl": "3 Mg (1 at 2.42 and 2 at 3.22 Å) and 2 Sb at 3.13 Å"}, "shortest_distances_of_other_pairs_Å": {"Mg–Sb": 3.24, "Sb–Sb": 3.49}, "lowest_mixture_of_other_formulas": [{"formula": "Mg7Sb10O18Cl8", "space_group": "P-1", "share_of_atoms": 0.86, "formation_energy_eV_per_atom": -1.939, "structure_is_by_analogy": true}, {"formula": "MgO", "space_group": "Fm-3m", "share_of_atoms": 0.08, "formation_energy_eV_per_atom": -3.026, "structure_is_from": "the Materials Project"}, {"formula": "MgCl2", "space_group": "R-3m", "share_of_atoms": 0.06, "formation_energy_eV_per_atom": -2.229, "structure_is_from": "the Materials Project"}], "energy_above_that_mixture_meV_per_atom": 12}, "structure": {"cell": {"a": 5.718, "b": 3.904, "c": 7.287, "beta": 100.2}, "sites": [["Mg", "2e", 0.1314, 0.25, 0.3965], ["Sb", "2e", 0.1958, 0.25, 0.8985], ["O", "2e", -0.0014, 0.25, 0.6423], ["O", "2e", 0.9665, 0.25, 0.1017], ["Cl", "2e", 0.5271, 0.25, 0.3228]], "relaxed_in": "r²SCAN+rVV10", "before_relaxation": {"source": "a calculated one, made by putting other elements into a structure from the Materials Project or the Crystallography Open Database and relaxing it with the learned potential PET-OMat", "space_group": "P2_1/m", "cell": {"a": 5.953, "b": 3.979, "c": 7.34, "beta": 95.85}, "sites": [["Mg", "2e", 0.1138, 0.25, 0.381], ["Sb", "2e", 0.1936, 0.25, 0.8908], ["O", "2e", 0.0084, 0.25, 0.6412], ["O", "2e", 0.9638, 0.25, 0.103], ["Cl", "2e", 0.4975, 0.25, 0.3057]]}}, "notes_on_the_results": {"notes": ["Through its 4 O and 3 Cl, Mg shares a face with 1 Sb, edges with 6 Mg and 2 Sb, and corners with 5 Sb. Through its 4 O and 2 Cl, Sb shares a face with 1 Mg, edges with 2 Mg and 4 Sb, and corners with 5 Mg.", "The strongest bonds, judged by their lengths, form layers, but the longer bonds between those, of which the shortest is Sb–Cl at 3.13 Å, add up to enough for the network to count as three-dimensional. They wouldn't if all were about 0.1 Å longer, so calling it three-dimensional says little about how firmly the layers hold.", "No moments survive from a start with parallel spins.", "The band gap is indirect, from a point near k = (0.19, 0, 0.36) to a point near k = (0.5, 0.35, −0.5). The least direct gap lies at a point near k = (0.5, 0.3, 0). Here k is in the reciprocal axes of the conventional cell."]}, "run_times": {"relaxation_and_ground_state": ["r²SCAN+rVV10 single point, 2 runs (10 atoms): 8 s (50 k-points) and 17 s (60 k-points, spin-polarised) on 4 vCPUs (Intel Xeon).", "r²SCAN+rVV10 relaxation, 2 runs (10 atoms): 9 s (240 k-points, 2 steps) and 15 s (60 k-points, 10 steps) on 16 vCPUs (Intel Xeon).", "r²SCAN+rVV10 single point with band energies (10 atoms, 60 k-points, bands at 123 k-points): 11 s on 16 vCPUs (Intel Xeon).", "r²SCAN+rVV10 single point with band energies, 2 runs (10 atoms, 60 k-points): 11 s (bands at 10 k-points) and 16 s (bands at 42 k-points) on 4 vCPUs (Intel Xeon).", "r²SCAN+rVV10+SOC single point with band energies (10 atoms, 50 k-points, bands at 15 k-points): 15 s on 16 vCPUs (Intel Xeon).", "Together these used 17 vCPU-minutes."]}}